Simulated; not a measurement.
{"formula": "Sr3Ag2In9", "space_group": "Immm", "property": "Bader charges", "method": {"name": "r²SCAN, with Bader's analysis of the density", "program": "our DFT code", "known_error": "In our tests on over 100 crystals, our DFT code's and VASP's mean charges of an element differed by 0.01 e in the median, and by about 0.3 e at most, in perchlorates, where our DFT code's match a calculation with all the electrons."}, "notes": ["Sites are numbered by element in the order of the structure's list, and are given only where an element's atoms differ by 0.05 e or more.", "A Bader charge is not an oxidation state: in a salt it's usually smaller, and in an alloy it also counts how the atoms share the space.", "Our own script averages the atoms' charges, and gives any maximum of the density on a bond between two like atoms of a non-metal or metalloid to those atoms.", "Electrons between the atoms, as in an electride, count as an atom's unless the density has a maximum there."], "values": {"mean_charges_e": {"Sr": 1.35, "Ag": -0.44, "In": -0.35}, "charges_of_unlike_sites_e": {"In1": -0.19, "In2": -0.31, "In3": -0.44}, "mean_basin_volumes_Å3": {"Sr": 20.6, "Ag": 24.5, "In": 28.8}}, "structure": {"cell": {"a": 4.849, "b": 10.798, "c": 14.137}, "sites": [["Sr", "2a", 0, 0, 0], ["Sr", "4i", 0, 0, 0.3038], ["Ag", "4h", 0, 0.1867, 0.5], ["In", "2d", 0.5, 0, 0.5], ["In", "8l", 0, 0.2832, 0.1402], ["In", "8l", 0, 0.3658, 0.346]], "relaxed_in": "r²SCAN", "starting_structure": "a calculated one from the Alexandria database"}, "ground_state": {"method": "r²SCAN", "program": "our DFT code", "energy_above_hull_meV_per_atom": 2, "magnetic_order": "none"}, "run_times": {"this_property": ["Our DFT code, r²SCAN single point with Bader charges (14 atoms, 288 k-points): 15 s on 16 vCPUs (AMD EPYC)."]}}